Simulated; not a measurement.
{"formula": "TlPbGeCl5", "space_group": "C2/c", "property": "electric field gradients and quadrupole couplings", "method": {"name": "r²SCAN+rVV10", "program": "dft", "known_error": "In our tests on 74 crystals, 83 quadrupole couplings of various elements lay typically 10% from the measured ones, and within 25% four times in five, though small ones can be far off."}, "notes": ["The gradients are for atoms at rest. Vzz is the tensor's principal value of largest size. A coupling is the size of eQVzz/h, for the isotope's tabulated quadrupole moment Q (Stone, IAEA, INDC(NDS)-0833, 2021). A site's number counts its element's sites in the structure's order.", "Spin–orbit coupling is left out, which can move the gradients at and beside Tl and Pb. In our tests it moved some heavy elements' by next to nothing, and Bi's in Bi₂Se₃ by over half.", "We haven't compared a gradient at Tl and Pb with measurement, so the known error doesn't cover it.", "The remaining notes are on the crystal's structure and ground state.", "Without spin–orbit coupling, the gap in r²SCAN+rVV10 of a halide of Tl or Pb is typically about 10% too narrow.", "With spin–orbit coupling a gap in r²SCAN+rVV10 is usually too narrow, so it needn't be nearer the real one than the gap without."], "caution": "Some of these results are doubtful; see the notes after them.", "structure": {"cell": {"a": 10.164, "b": 11.219, "c": 9.426, "beta": 112.43}, "sites": [["Tl", "4e", 0, 0.0809, 0.25], ["Pb", "4c", 0.25, 0.25, 0], ["Ge", "4e", 0, 0.4943, 0.25], ["Cl", "4e", 0, 0.8111, 0.25], ["Cl", "8f", 0.0157, 0.3477, 0.0769], ["Cl", "8f", 0.2181, 0.0092, 0.0952]], "relaxed_in": "r²SCAN+rVV10", "starting_structure": "a calculated one from the Alexandria database"}, "values": {"sites": {"Tl": {"Vzz_1e21_V_per_m2": 7.78, "asymmetry": 0.54}, "Pb": {"Vzz_1e21_V_per_m2": 18.5, "asymmetry": 0.58}, "Ge": {"Vzz_1e21_V_per_m2": -7.67, "asymmetry": 0.46, "isotope": "73Ge", "quadrupole_coupling_size_MHz": 36.4, "highest_NQR_line_MHz": 5.96}, "Cl1": {"Vzz_1e21_V_per_m2": 8.24, "asymmetry": 0.72, "Vzz_axis": "at 15° to its shortest bond (to Pb)", "isotope": "35Cl", "quadrupole_coupling_size_MHz": 16.3, "highest_NQR_line_MHz": 8.8}, "Cl2": {"Vzz_1e21_V_per_m2": 13.5, "asymmetry": 0.16, "Vzz_axis": "towards a neighbouring Ge", "isotope": "35Cl", "quadrupole_coupling_size_MHz": 26.7, "highest_NQR_line_MHz": 13.4}, "Cl3": {"Vzz_1e21_V_per_m2": -3.94, "asymmetry": 0.99, "isotope": "35Cl", "quadrupole_coupling_size_MHz": 7.78, "highest_NQR_line_MHz": 4.48}}}, "ground_state": {"method": "r²SCAN+rVV10", "program": "dft", "energy_above_hull_meV_per_atom": 93, "magnetic_order": "none"}, "notes_on_the_results": {"notes": ["By Löwdin's projections, Cl1's p orbital along the axis of Vzz holds 1.71 electrons, and the two across it 1.88 each on average; Cl2's p orbital along the axis of Vzz holds 1.60 electrons, and the two across it 1.89 each on average; Cl3's p orbital along the axis of Vzz holds 1.87 electrons, and the two across it 1.78 each on average. These counts move charge from anions to cations, so they compare only between sites with like neighbours, and to about 0.03 electron. In our tests such counts followed large changes of a gradient, but not always those of about 10%.", "Where the asymmetry is near 1, Vzz's sign and axis say little."]}, "run_times": {"this_property": ["r²SCAN+rVV10 single point with electric field gradients (16 atoms, 96 k-points): 20 s on 16 vCPUs (Intel Xeon).", "r²SCAN+rVV10 single point (16 atoms, 96 k-points): 30 s on 16 vCPUs (Intel Xeon).", "Together these used 13 vCPU-minutes."]}}